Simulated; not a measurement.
{"formula": "Y3NCl6", "space_group": "P-1", "property": "refractive index and optical absorption", "method": {"name": "r²SCAN by independent particles, moved to HSE06's gap, without excitons, local fields, phonons or spin–orbit coupling", "program": "dft", "known_error": "In our tests on 54 crystals with direct gaps over 1.2 eV, it missed the refractive index measured below the gap by 3% on average, while Abbe numbers were about a quarter too high, and absorption near the edge was often only half the measured."}, "notes": ["The onsets rest on HSE06's gap, which is too narrow in such halides, and leave out excitons, which lower a real edge and so take back part of that error. In our tests on five, that gap lay from 1.5 eV under the measured edge of absorption to 0.3 above it.", "Coordinates of k are in the reciprocal axes of the conventional cell.", "The remaining notes are on the crystal's structure and ground state.", "The gap of a halide in r²SCAN is typically 25 to 35% too narrow, by our tests."], "values": {"refractive_index_at_long_wavelengths": 1.92, "electronic_permittivity": 3.68, "refractive_index_at_589_nm": 1.96, "refractive_index_at_589_nm_by_polarisation": {"at 49° from c": 1.94, "at 54° from c": 1.97, "at 34° from b": 1.97}, "birefringence_at_long_wavelengths": 0.033, "birefringence_at_589_nm": 0.036, "abbe_number": 32, "onset_of_direct_absorption_at_1_per_μm_eV": 5.05, "onset_above_band_gap_eV": 0.09, "onset_of_direct_absorption_at_10_per_μm_eV": 5.32, "direct_absorption_at_589_nm_per_μm": 0, "efficiency_of_an_ideal_solar_cell_0.5_μm_thick_by_direct_absorption_percent": 0.0}, "structure": {"cell": {"a": 7.031, "b": 8.107, "c": 9.721, "alpha": 76.09, "beta": 70.98, "gamma": 65.71}, "sites": [["Y", "2i", 0.2623, 0.0803, 0.1252], ["Y", "2i", 0.2818, 0.0696, 0.7237], ["Y", "2i", 0.4095, 0.4094, 0.8186], ["N", "2i", 0.4068, 0.1303, 0.8803], ["Cl", "1a", 0, 0, 0], ["Cl", "1c", 0, 0.5, 0], ["Cl", "2i", 0.1652, 0.7607, 0.2879], ["Cl", "2i", 0.1761, 0.7806, 0.7061], ["Cl", "2i", 0.2864, 0.3935, 0.5944], ["Cl", "2i", 0.3025, 0.0813, 0.4093], ["Cl", "2i", 0.4637, 0.3258, 0.1057]], "relaxed_in": "r²SCAN", "starting_structure": "a guess, made by putting other elements into another crystal's structure, and relaxing or resizing it with learned potentials"}, "ground_state": {"method": "r²SCAN", "program": "dft", "energy_above_hull_meV_per_atom": 3, "magnetic_order": "none"}, "notes_on_the_results": {"notes": ["Every transition is moved up by 0.83 eV, which makes the least direct gap 5.05 eV, as in HSE06. The band gap in HSE06 is 4.96 eV, and without phonons nothing is absorbed between the two.", "The transition across r²SCAN's least direct gap, at the zone-boundary point k = (0, 0, 0.5), is weak: its Kane energy 2|p|²/m is 0.28 eV, as a mean over polarisations. The first transition at that point whose mean Kane energy is 1 eV or more lies 0.72 eV higher.", "Some polarisation reaches 1 per μm at 5.05 eV, and at 5.13 eV all of them do, a spread of 0.08 eV. The first polarisation lies at 30° from b and the last at 27° from a, 89° apart.", "Up to 12 eV, the mean ε₂, smoothed by 0.1 eV, has a peak of 5.1 at 8.9 eV."]}, "run_times": {"this_property": ["HSE06 single point with band energies (20 atoms, 12 k-points, bands at 8 k-points): 28 s on 16 vCPUs (Intel Xeon).", "r²SCAN single point with independent-particle optics (20 atoms, 48 k-points, 198 bands, k·p interpolation between the k-points): 30 s on 16 vCPUs (AMD EPYC).", "r²SCAN single point with independent-particle optics (20 atoms, 48 k-points, 1 k-point for the optics, 75 empty bands): 26 s on 16 vCPUs (Intel Xeon).", "Together these used 22 vCPU-minutes."]}}